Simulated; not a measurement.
{"formula": "Sc5Mg2Pt2In", "space_group": "P4/mbm", "property": "Bader charges", "method": {"name": "r²SCAN, with Bader's analysis of the density", "program": "our DFT code", "known_error": "In our tests on over 100 crystals, our DFT code's and VASP's mean charges of an element differed by 0.01 e in the median, and by about 0.3 e at most, in perchlorates, where our DFT code's match a calculation with all the electrons."}, "notes": ["Sites are numbered by element in the order of the structure's list, and are given only where an element's atoms differ by 0.05 e or more.", "A Bader charge is not an oxidation state: in a salt it's usually smaller, and in an alloy it also counts how the atoms share the space.", "Our own script averages the atoms' charges, and gives any maximum of the density on a bond between two like atoms of a non-metal or metalloid to those atoms.", "Electrons between the atoms, as in an electride, count as an atom's unless the density has a maximum there.", "The values leave out spin–orbit coupling."], "values": {"mean_charges_e": {"Sc": 1.42, "Mg": 0.59, "Pt": -3.08, "In": -2.15}, "charges_of_unlike_sites_e": {"Sc1": 1.48, "Sc2": 1.41}, "mean_basin_volumes_Å3": {"Sc": 13.7, "Mg": 18.3, "Pt": 39.9, "In": 40.3}}, "structure": {"cell": {"a": 11.409, "c": 3.458}, "sites": [["Sc", "2c", 0, 0.5, 0.5], ["Sc", "8j", 0.0699, 0.2065, 0.5], ["Mg", "4g", 0.1742, 0.6742, 0], ["Pt", "4g", 0.3717, 0.8717, 0], ["In", "2a", 0, 0, 0]], "relaxed_in": "r²SCAN", "starting_structure": "a calculated one from the Alexandria database"}, "ground_state": {"method": "r²SCAN", "program": "our DFT code", "energy_above_hull_meV_per_atom": 65, "magnetic_order": "none"}, "run_times": {"this_property": ["Our DFT code, r²SCAN single point with Bader charges (20 atoms, 180 k-points): 31 s on 16 vCPUs (Intel Xeon)."]}}